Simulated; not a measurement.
{"formula": "Pb3MgCl8", "space_group": "R-3m", "property": "band gap", "method": {"name": "HSE06, without phonons or spin–orbit coupling, but for the values that name the coupling", "program": "dft", "known_error": "In our tests on ten halides of Tl or Pb, HSE06 without spin–orbit coupling missed the measured gap by 0.3 eV on average, either way."}, "notes": ["HSE06's band edges were sought on its k-mesh, at points where the ground state's bands lie at or near their edges, and where its own levels pointed to a narrower gap. So a place that symmetry doesn't fix is usually taken from those bands, and is only rough.", "The change that spin–orbit coupling makes to the gap is from HSE06 made self-consistent with it.", "In our tests on five halides of Tl or Pb, HSE06's gap with the coupling was 0.4 to 1.0 eV narrower than the measured one.", "Coordinates of k are in the reciprocal axes of the conventional cell."], "values": {"band_gap_eV": 4.18, "gap_type": "indirect", "valence_top_at": "zone-boundary point k = (0, 0.5, 1)", "conduction_bottom_at": "near k = (0, 0, 0.54)", "least_direct_gap_eV": 4.3, "least_direct_gap_at": "zone-boundary point k = (0, 0, 1.5)", "band_gap_with_spin_orbit_eV": 3.71, "least_direct_gap_with_spin_orbit_eV": 3.84}, "structure": {"cell": {"a": 8.358, "c": 17.096}, "sites": [["Pb", "9d", 0.5, 0, 0.5], ["Mg", "3b", 0, 0, 0.5], ["Cl", "6c", 0, 0, 0.2553], ["Cl", "18h", 0.1477, 0.8523, 0.5821]], "relaxed_in": "r²SCAN+rVV10", "starting_structure": "a calculated one from the Alexandria database"}, "ground_state": {"method": "r²SCAN+rVV10", "program": "dft", "energy_above_hull_meV_per_atom": 92, "band_gap_eV": 3.54, "band_gap_with_spin_orbit_eV": 3.09, "magnetic_order": "none"}, "run_times": {"this_property": ["HSE06 single point with band energies, 2 runs (12 atoms): 19 s (16 k-points, bands at 3 k-points) and 26 s (3×3×3 k-mesh, bands at 4 k-points) on 16 vCPUs (Intel Xeon).", "HSE06+SOC single point with band energies (12 atoms, 16 k-points, bands at 3 k-points): 1.9 min on 16 vCPUs (Intel Xeon).", "Together these used 42 vCPU-minutes."]}}